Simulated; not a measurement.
{"what": "the P 2p, O 1s and Si 2p XPS lines at a defect", "defect": "a dangling bond on Si, backed by two Si and one O", "passivant": "P in place of the Si", "place": "0.5 Å into the Si from interface 1, the upper (001) face of Si under HfO₂", "stack": "HfO₂ on Si(001)", "series": ["XPS lines: one dangling bond's passivants (at H113, a dangling bond on Si, backed by two Si and one O) in a stack of HfO₂ on Si(001), by the passivant", "XPS lines: P in place of the Si on the dangling bonds in a stack of HfO₂ on Si(001)"], "model": "The clean cell has 237 atoms and is 10.9 × 10.9 Å in the plane. It repeats 17 Å of Si and 14 Å of amorphous HfO₂, with no vacuum. The cell is a periodic stack of 17 Å of Si(001), at its own r²SCAN lattice in the plane, and 14 Å of amorphous HfO₂, of about 10.0 g/cm³. The channel's two faces have 24 Si–O and 4 Si–H bonds, and 2 Si–Si between their own atoms. The film has just enough oxygen to close every shell. The learned potentials NEP89 and PET-MAD melted the film and cooled it over about 160 ps, with restraints that kept the faces' chosen bonds, the layers and a small dipole, and kept it from crystallising. It was chosen from several such quenches for a clean gap and a weak field in the channel, in r²SCAN. r²SCAN made and undid 24 defects in it, to let it settle, and relaxed its atoms and its period. A real interface has many local structures, and this is only one model.", "method": "XPS binding energies by ΔSCF in VASP 6.6.1, with plane waves to 420 eV and PAW potentials, in the screened hybrid HSE06, the meta-GGA r²SCAN and the GGA PBEsol, each self-consistent. A binding energy is the total energy with one core electron taken from one atom, less the ground state's, with the atoms held. The valence electrons relax about the hole. The hole is spherical and has no spin, and the other core electrons are frozen, so there are no multiplets, spin–orbit splittings, satellites or widths. The structures were relaxed beforehand in our DFT code's HSE06. The runs have the one k-point (¼, ¼, ¼). The electron leaves the cell, and the hole's periodic images are removed by this study's own solution of Komsa and Pasquarello's model, with the layers' calculated optical permittivities. That leaves a lone hole at its nearest interface, with the thick layer on each side going on for ever, and with any layer of under 8.5 Å between them as it is. No layer has free carriers. The defect has the lowest form that a search found near its site, from starts that were built by rule or proposed by learned potentials. It's named as it was built, and its bonds show what it became. Only a few of the added and near atoms have a hole. Most near ones were picked for a bond to an added atom or for the largest change of their potential in our DFT code, so they aren't typical. Each charge has the spin that a search for lower electronic states found in our DFT code, and keeps it with the hole. Of the charges that stayed at the defect, those given are up to three that HSE06 has lowest as the Fermi level crosses the gap of Si, with the one at its top, and the neutral one of a bare O vacancy. None under −4 was tried, and those over +4 only for some impurities and added protons. The defect's own images are removed by that model too, with static permittivities, and its cell is lined up with the clean stack at the far atoms. The PAW files are H, Hf_sv_GW, O, P_GW and Si_GW. VASP's warning from BRMIX comes once, as a charged cell's run starts from neutral atoms' densities, and is harmless there. Where mixing didn't settle, a run went on by direct minimisation, and any error from FEXCP is that first try's.", "known_errors": "Against measurements, this study's HSE06 values (r²SCAN's at metals) were off on average by 0.32 eV (28.4%) in 55 shifts of atoms at interfaces or defects (with the right sign in 50 of the 51 of 0.3 eV or more), 0.33 eV (12.1%) in 16 shifts between layers (with the right sign in 16 of the 16 of 0.3 eV or more) and 0.42 eV (42% of a typical shift of 1 eV) in 38 lines counted from another element's or from a metal's Fermi level. Our marks are 25% with nine right signs in ten for each of the first two groups, and 0.5 eV for the third. By those, the first misses. Without GeO₂'s values, whose miss led us to change Ge's PAW file, the first group was 0.29 eV (26.6%) off, and the first misses. 49 more measured values have no calculated one. A measured peak's assignment to a bonding is itself often inferred, and some were measured on another shell, as Ga's and Ge's 3d. Of the shifts in the first two groups, O's 12 were 0.50 eV (32.1%) off; Si's 36 were 0.20 eV (10.8%) off. As a test of the frozen core, HSE06's shifts between gas molecules were set against all-electron ΔSCF in PySCF: P 2p was, on average over 2 shifts, 0.44 eV (8%) too large; O 1s was, on average over 15 shifts, 0.02 eV (1%) off; Si 2p was, on average over 5 shifts, 0.26 eV (12%) too large. In r²SCAN, a cell of twice the area moved six shifts in three clean stacks by up to 0.04 eV (4% of a shift of 1 eV), and a 4 × 4 mesh of k-points by up to 0.01. A shift between two layers includes this model's interface dipole. Its error can only be judged from the band offsets, which have the functional's own error too. In our DFT code's HSE06 its barrier for holes from Si into amorphous HfO₂, as a mean over its interfaces, is 0.20 eV (8%) under the median of 6 laboratories' measurements, which span 0.6 eV. Over this study's defects the size checks average 0.02, 0.03 and 0.07 eV at charges 0, ±1 and ±2 (about 9, 3 and 6% of the initial-state changes), though far-reaching forms have none. At ±3 and ±4, where few have one, the correction for the defect's images averages 0.4 eV (25%). No higher charge has one, so those are the least sure. ", "notes": ["With the defect in charge −2, 5 bonds beyond the defect's own atoms have formed or broken, so the changes include a rearrangement of the stack."], "conventions": "A shift is positive where the binding energy is higher, and counts from a layer's mean line in the clean stack: O 1s from that of the amorphous HfO₂ and Si 2p from that of the Si. A mean line is that of the layer's regular inner atoms, with their mean initial state and the mean screening of up to three of them. A shift's initial-state part is that of the core's Kohn–Sham level in the ground state, and its final-state part is the rest, which comes from how the hole is screened. Each binding energy is calculated as a difference from the same line in a gas, and put on an absolute scale by the measured P 2p₃/₂ at 136.87 eV in PH₃ (as given in Perry, J. Am. Chem. Soc., 97, 4899, 1975, on an old scale that is probably about 0.2 eV low), O 1s at 539.9 eV in H₂O (as given in Huang, J. Chem. Theory Comput., 20, 7990, 2024) and Si 2p at 107.3 eV in SiH₄ (as given in Ozaki, arXiv:1607.05544, 2016). A shift uses no measured value. The valence edge of Si is its bulk's, at the layer's middle in the clean stack, in each functional's own bands, and a crystal's includes spin–orbit coupling. Its distance from this cell's last filled level is our DFT code's, with r²SCAN's for PBEsol. A measurement from the Fermi level is higher by that level's height over the edge. An IAO charge is an atom's charge in our DFT code's intrinsic atomic orbitals, in HSE06, without the hole. Atoms keep their numbers in the clean stack. A depth counts from the plane that divides two layers, which an interface's own atoms can lie on either side of. Interface 1 is the upper (001) face of Si under HfO₂. Interface 2 is the lower (001) face of Si under HfO₂. Added atoms follow the last. A change is an atom's binding energy with the defect, less its own in the clean stack. Places in Å count from the defect's centre, with z across the layers. In the model of the images the defect is three Gaussian charges of either sign, at that centre and 4 Å above and below it, which add up to its own and are fitted to the far atoms' levels.", "mean_lines_of_the_clean_stack": [{"line": "Si 2p", "layer": "Si", "inner_atoms": 72, "of_which_a_hole_counts_in_the_mean": 1, "shift_eV": "the zero", "Si 2p binding energy from the valence edge of Si, eV": {"HSE06": 99.17, "r²SCAN": 99.31, "PBEsol": 99.63}, "standard_deviation_of_their_initial_state_shifts_in_PBEsol_eV": 0.08, "slope_of_the_layer's_initial_state_shifts_along_z_in_PBEsol_eV_per_nm": 0.1, "part of the line that is screening by the other layers, in the continuum model, eV": 0.02}, {"line": "O 1s", "layer": "amorphous HfO₂", "inner_atoms": 57, "of_which_a_hole_counts_in_the_mean": 3, "shift_eV": "the zero", "O 1s binding energy from the valence edge of Si, eV": {"HSE06": 529.99, "r²SCAN": 530.26, "PBEsol": 530.58}, "standard_deviation_of_their_initial_state_shifts_in_PBEsol_eV": 0.27, "slope_of_the_layer's_initial_state_shifts_along_z_in_PBEsol_eV_per_nm": 0.28, "part of the line that is screening by the other layers, in the continuum model, eV": -0.06}], "the_same_atoms_in_the_clean_stack": [{"atom": "O107", "place": "0.1 Å into the amorphous HfO₂ from interface 1", "bonds_angstrom": {"Si101": 1.66, "Si102": 1.666}, "bond_angles_degrees": [141], "iao_charge": -0.89, "O 1s shift, eV": {"HSE06": 0.99, "r²SCAN": 1.05, "PBEsol": 0.89}, "parts_of_PBEsol's_shift_eV": {"initial_state": 0.81, "final_state": 0.08}}, {"atom": "Si93", "place": "1.6 Å into the Si from interface 1", "bonds_angstrom": {"Si102": 2.357, "Si85": 2.382, "Si88": 2.394, "Si103": 2.398}, "iao_charge": -0.15, "Si 2p shift, eV": {"HSE06": 0.01, "r²SCAN": 0.0, "PBEsol": -0.01}, "parts_of_PBEsol's_shift_eV": {"initial_state": -0.06, "final_state": 0.05}}], "with_the_defect": [{"charge": "0", "net_spin_moment_mu_B": 0, "Fermi levels at which our DFT code's HSE06 has it lowest of the charges that stayed at the defect, in eV over the valence edge of Si where that layer comes nearest, in a gap of 1.13 eV": [0.0, 1.03], "place": "0.4 Å into the Si from interface 1", "new_bonds_angstrom": {"Si93–P238": 2.33, "Si94–P238": 2.32, "O107–P238": 1.66}, "atoms_with_a_hole": [{"atom": "P238", "which": "added", "place": "0.4 Å into the Si from interface 1", "bonds_angstrom": {"O107": 1.663, "Si94": 2.321, "Si93": 2.332}, "bond_angles_degrees": [102, 104, 107], "iao_charge": 0.34, "P 2p₃/₂ binding energy from the valence edge of Si, eV": {"HSE06": 129.76, "r²SCAN": 129.93, "PBEsol": 130.07}}, {"atom": "O107", "which": "bonded to the added P", "place": "at interface 1", "bonds_angstrom": {"P238": 1.663, "Si101": 1.677}, "bond_angles_degrees": [148], "iao_charge": -0.85, "O 1s shift, eV": {"HSE06": 1.12, "r²SCAN": 1.18, "PBEsol": 1.02}, "parts_of_PBEsol's_shift_eV": {"initial_state": 1.15, "final_state": -0.13}, "change_eV": {"HSE06": 0.12, "r²SCAN": 0.12, "PBEsol": 0.13}, "parts_of_PBEsol's_change_eV": {"initial_state": 0.35, "final_state": -0.22}}, {"atom": "Si93", "which": "bonded to the added P", "place": "1.6 Å into the Si from interface 1", "bonds_angstrom": {"P238": 2.332, "Si85": 2.373, "Si88": 2.406, "Si103": 2.423}, "iao_charge": -0.03, "Si 2p shift, eV": {"HSE06": 0.28, "r²SCAN": 0.27, "PBEsol": 0.23}, "parts_of_PBEsol's_shift_eV": {"initial_state": 0.22, "final_state": 0.01}, "change_eV": {"HSE06": 0.28, "r²SCAN": 0.27, "PBEsol": 0.24}, "parts_of_PBEsol's_change_eV": {"initial_state": 0.28, "final_state": -0.04}}], "near_atoms_angstrom": {"P238": [0.0, 0.0, 0.0], "O107": [-1.1, -1.19, 0.38], "Si94": [1.38, -1.0, -1.57], "Si93": [-1.14, 1.58, -1.29], "Si101": [-2.2, -2.33, -0.16], "O139": [0.31, -1.46, 3.01], "O108": [2.82, -1.93, 1.13], "Si97": [2.52, -2.62, -0.34], "O177": [-1.8, 0.66, 3.18], "Si85": [-2.5, 0.33, -2.78], "Si103": [-2.59, 2.81, 0.21], "Si86": [0.2, -2.3, -3.09], "O106": [1.39, -3.75, 0.31], "Si88": [0.23, 3.0, -2.67], "Si81": [2.96, 0.37, -2.7], "O227": [2.81, 0.49, 2.9], "O199": [0.74, 1.42, 3.77]}, "PBEsol's initial-state changes of the near atoms' lines, with no hole, eV": {"O107 1s": 0.35, "Si94 2p": 0.3, "Si93 2p": 0.28, "Si101 2p": 0.07, "O139 1s": -0.01, "O108 1s": -0.01, "Si97 2p": 0.02, "O177 1s": -0.01, "Si85 2p": -0.03, "Si103 2p": 0.03, "Si86 2p": -0.01, "O106 1s": -0.01, "Si88 2p": 0.03, "Si81 2p": 0.05, "O227 1s": -0.02, "O199 1s": -0.02}}, {"charge": "−2", "net_spin_moment_mu_B": 0, "Fermi levels at which our DFT code's HSE06 has it lowest of the charges that stayed at the defect, in eV over the valence edge of Si where that layer comes nearest, in a gap of 1.13 eV": [1.03, 1.13], "place": "0.4 Å into the Si from interface 1", "new_bonds_angstrom": {"Si93–P238": 2.2, "Si94–P238": 2.21, "O107–Hf166": 2.08}, "broken_bonds_angstrom": {"O116–Hf153": 2.83, "O123–Hf211": 3.22, "O128–Hf215": 2.88, "Hf166–O178": 2.92}, "atoms_with_a_hole": [{"atom": "P238", "which": "added", "place": "0.4 Å into the Si from interface 1", "bonds_angstrom": {"Si93": 2.202, "Si94": 2.205}, "bond_angles_degrees": [104], "iao_charge": -0.53, "P 2p₃/₂ binding energy from the valence edge of Si, eV": {"HSE06": 126.51, "r²SCAN": 126.78, "PBEsol": 127.21}}, {"atom": "O107", "which": "3.4 Å from the defect's centre", "place": "1.0 Å into the amorphous HfO₂ from interface 1", "bonds_angstrom": {"Si101": 1.595, "Hf166": 2.079}, "bond_angles_degrees": [143], "iao_charge": -0.86, "O 1s shift, eV": {"HSE06": -1.02, "r²SCAN": -0.95, "PBEsol": -0.96}, "parts_of_PBEsol's_shift_eV": {"initial_state": -0.94, "final_state": -0.02}, "change_eV": {"HSE06": -2.01, "r²SCAN": -2.01, "PBEsol": -1.85}, "parts_of_PBEsol's_change_eV": {"initial_state": -1.75, "final_state": -0.1}}, {"atom": "Si93", "which": "bonded to the added P", "place": "1.6 Å into the Si from interface 1", "bonds_angstrom": {"P238": 2.202, "Si88": 2.37, "Si85": 2.39, "Si103": 2.422}, "iao_charge": 0.07, "Si 2p shift, eV": {"HSE06": -0.36, "r²SCAN": -0.34, "PBEsol": -0.33}, "parts_of_PBEsol's_shift_eV": {"initial_state": -0.36, "final_state": 0.03}, "change_eV": {"HSE06": -0.37, "r²SCAN": -0.34, "PBEsol": -0.32}, "parts_of_PBEsol's_change_eV": {"initial_state": -0.3, "final_state": -0.02}}], "near_atoms_angstrom": {"P238": [0.0, 0.0, 0.0], "Si93": [-1.48, 1.1, -1.2], "Si94": [0.94, -1.36, -1.45], "O107": [-2.06, -2.35, 1.41], "O108": [2.33, -2.52, 1.16], "O139": [-0.07, -2.09, 2.98], "Si88": [-0.27, 2.53, -2.66], "Si81": [2.54, -0.17, -2.68], "O227": [2.29, -0.17, 2.94], "Si97": [2.01, -3.12, -0.33], "Si103": [-3.06, 2.25, 0.23], "O199": [0.16, 0.77, 3.73], "O177": [-2.42, 0.02, 3.07], "Si85": [-2.92, -0.2, -2.61], "O110": [2.65, 2.55, 1.39], "Hf146": [1.79, 1.84, 3.02], "Si86": [-0.27, -2.76, -2.9]}, "PBEsol's initial-state changes of the near atoms' lines, with no hole, eV": {"Si93 2p": -0.3, "Si94 2p": -0.23, "O107 1s": -1.75, "O108 1s": -0.36, "O139 1s": -0.53, "Si88 2p": -0.62, "Si81 2p": -0.57, "O227 1s": -0.24, "Si97 2p": -0.33, "Si103 2p": -0.27, "O199 1s": -0.3, "O177 1s": -0.15, "Si85 2p": -0.37, "O110 1s": -0.3, "Hf146 4f": -0.21, "Si86 2p": -0.32}}], "agreement_of_the_functionals_on_the_changes": {"margin": 0.1, "all methods": {"on_each_atom's_sign": {"agree": 4, "disagree": 0}, "on_each_pair's_order": {"agree": 6, "disagree": 0}}, "r²SCAN against HSE06": {"on_each_atom's_sign": {"agree": 4, "disagree": 0}, "on_each_pair's_order": {"agree": 6, "disagree": 0}, "mean_difference": 0.005, "mean_absolute_difference_as_percent_of_the_mean_size": 1.4, "mean_absolute_difference_in_changes_between_atoms_as_percent_of_their_mean_size": 1.6}, "PBEsol against HSE06": {"on_each_atom's_sign": {"agree": 4, "disagree": 0}, "on_each_pair's_order": {"agree": 6, "disagree": 0}, "mean_difference": 0.045, "mean_absolute_difference_as_percent_of_the_mean_size": 9.4, "mean_absolute_difference_in_changes_between_atoms_as_percent_of_their_mean_size": 8.7}}, "median minutes for one hole on 32 CPUs, with each functional starting from the last one's orbitals": {"PBEsol": 6.3, "r²SCAN": 6.5, "HSE06": 34.1}, "run_times": ["single points of the ground state in VASP, in PBEsol, then r²SCAN, then HSE06, 3 runs (236 to 237 atoms): 3,206 to 4,630 s each on 32 vCPUs (AMD EPYC, Intel Xeon).", "single points with a core hole in VASP, in PBEsol, then r²SCAN, then HSE06, 12 runs (236 to 237 atoms): 2,019 to 3,872 s each on 32 vCPUs (AMD EPYC, Intel Xeon)."]}